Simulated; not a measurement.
{"formula": "LaRu2Al2B", "space_group": "P4/mmm", "property": "optical response and colour of a metal", "method": {"name": "r²SCAN", "program": "dft", "known_error": "In our tests on 21 metals, its reflectance near 633 nm missed the measured one by 4 percentage points in the median, but by 19 to 28 in copper, TiN and AuAl₂, and in an earlier test by 38 in VN."}, "notes": ["The spectrum is that of independent particles, without local fields or spin–orbit coupling. The free electrons' damping isn't calculated, but taken as 0.1 eV. The transitions between bands are smeared by 0.1 eV, and their lifetimes, which would smooth peaks and dips, are left out.", "A reflectance is a flat surface's at normal incidence, and the colour is that of its mirror reflection in daylight. They and ε are means over polarisations. The film is free-standing and has that mean ε, and the sunlight is AM1.5G. The sphere is far smaller than the wavelength, and a value for a range is a mean over photon energy. The dip is the lowest clear local minimum from 390 to 750 nm, and its place is only rough.", "r²SCAN misplaces the f levels of La, so the transitions from or to them are unreliable.", "The lowest plasmon is taken as the first energy at which ε₁ rises through zero with an ε₂ under 2, or under 5 if that zero is sharp. The strongest peak of energy loss can lie far higher. Over 8 eV ε₁ often grazes zero, so the plasmon can be many eV wide, and another zero could have counted. Its energy hasn't been tested against measurement."], "structure": {"cell": {"a": 4.213, "c": 5.68}, "sites": [["La", "1a", 0, 0, 0], ["Ru", "2e", 0, 0.5, 0.5], ["Al", "2h", 0.5, 0.5, 0.2498], ["B", "1b", 0, 0, 0.5]], "relaxed_in": "r²SCAN", "starting_structure": "a measured one from the Crystallography Open Database"}, "values": {"unscreened_plasma_energy_of_free_electrons_eV": 3.06, "least_unscreened_plasma_energy_over_polarisations_eV": 2.76, "polarisation_of_plasmon_and_onset": "along c", "lowest_plasmon_eV": 14.82, "interband_onset_eV": null, "reflectance_percent": {"450 nm": 39, "550 nm": 43, "633 nm": 42, "650 nm": 42}, "permittivity_at_633_nm": {"ε1": 6.2, "ε2": 13}, "dip_in_reflectance": {"wavelength_nm": 700, "reflectance_percent": 41}, "interband_ε2": {"0.5 eV": 46, "0.75 eV": 37, "1 eV": 28, "1.25 eV": 18, "1.5 eV": 14, "2 eV": 14, "3 eV": 12, "5 eV": 9.3}, "colour_CIELAB": {"L*": 71, "a*": 2, "b*": 4, "C*": 4}, "sunlight_absorbed_by_an_opaque_piece_percent": 51, "daylight_through_a_10_nm_film_percent": 34, "width_of_hyperbolic_range_eV": 0.0, "absorption_of_a_small_sphere_in_water_um2_per_um3": {"400 to 700 nm": 15, "700 to 1350 nm": 8.1}, "mean_interband_ε2_from_800_to_2500_nm": 28}, "ground_state": {"method": "r²SCAN", "program": "dft", "energy_above_hull_meV_per_atom": 0, "magnetic_order": "none"}, "notes_on_the_results": {"notes": ["The free electrons' plasma energy is 3.06 eV (2.8 across c and 3.6 along c). The plasmon is given for light polarised along c, where the crystal conducts best. That polarisation's ε₁ first rises through zero at 1.44 eV, but with an ε₂ of 8.1 that is too damped to count as a plasmon. The lowest zero that is sharp, or has little loss, is the plasmon at 14.82 eV.", "For light polarised along c, the ε₂ of the transitions between bands is already over 1 at 0.3 eV, the lowest energy that is looked at, so no onset is given. A clear window, in which it stays under 1 just above the plasmon, is looked for only where the plasmon lies under 5 eV.", "The absorption of a small sphere of it in water has no strong, clear peak between 0.5 and 5 eV, but rises to 50 μm² per μm³ by 5 eV. The sphere's plasmon needs ε₁ near −3.5 and a small ε₂.", "From 4.97 eV to 6.06 eV, ε₁ is negative for one polarisation and positive for another, and that is the widest of several such stretches. But to count as hyperbolic it has to be larger in size than ε₂ in both, and no such range is 0.05 eV wide. Within that stretch it comes nearest at 5.40 eV, where ε is 1.2 + 7.9i across c and −1.4 + 7.2i along c."]}, "run_times": {"this_property": ["r²SCAN single point with independent-particle optics (6 atoms, 576 k-points, 53 empty bands): 3.5 min on 4 vCPUs (AMD EPYC)."]}}